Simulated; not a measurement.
{"formula": "Mg0.733Tb0.267S", "space_group": "Fm-3m", "property": "random alloy", "of": {"alloy": "Mg1-xTbxS", "x": 0.267}, "method": {"name": "r²SCAN on a special quasirandom cell of 60 atoms, at 0 K and without the entropy of mixing", "program": "Our DFT code, and icet 4.0 for the arrangement", "known_error": "We have no test on such alloys, and in our tests on eight alloys of two metals, the mixing energy missed the measured or fitted one by 17 meV per atom on average, and by 48 in Cu–Au."}, "notes": ["Mg and Tb differ by an odd number of valence electrons. The cell has no spin and no defect to compensate that, where a real alloy may trap or compensate its carriers.", "Holding 4f in the core leaves false steps in volume: in our tests on insulators it was about 2% too large with Pr or Nd and 1 to 2% too small with Dy to Tm, against about 0.5% too large with La, Y or Lu. So the end members' difference in size, and the mixing energy that comes from it, can be far off where that difference is small.", "The distances are means over each shared site's 6 nearest atoms.", "Tb is calculated as trivalent, with its 4f electrons held in the core, so their moment and levels are left out. Its PAW file is pslibrary's, regenerated with an added f projector that was set by agreement with VASP.", "Holding 4f in the core leaves false steps in formation energy from one lanthanide to the next. Gd's and Lu's, with 4f in the valence, are 0.15 and 0.2 too weak on that scale. The steps are smaller in alloys. A frozen 4f shell overstates the lanthanides' contraction."], "structure": {"cell": {"a": 5.32}, "sites": [[{"Mg": 0.733, "Tb": 0.267}, "4a", 0, 0, 0], ["S", "4b", 0.5, 0.5, 0.5]], "relaxed_in": "r²SCAN", "starting_structure": "one between the relaxed MgS and TbS, both begun in the structure of MgS, which is a measured one from the Crystallography Open Database"}, "values": {"mixing_energy_meV_per_atom": 91.5, "interaction_parameter_eV_per_shared_site": 0.936, "formation_energy_eV_per_atom": -1.751, "density_g_per_cm3": 4.07, "volume_Å3_per_atom": 18.82, "volume_above_vegards_law_percent": 1.6, "mean_nearest_neighbour_distances_Å": {"Mg–S": 2.63, "Tb–S": 2.75}}, "ground_state": {"method": "r²SCAN", "program": "our DFT code", "energy_above_hull_meV_per_atom": 91}, "notes_on_the_results": {"notes": ["The cell has no gap in r²SCAN, so HSE06 wasn't run.", "The mixing energy takes the end members on the cell's own k-points, and would be 91.3 meV per atom with them on their usual meshes. In our tests on small cells of metals, the k-points left errors of up to 4 meV per atom in the mixing energy.", "Neither end member was found to have moments outside the 4f shells of Tb, which are held in the core, and the cell was calculated without spin.", "The structure is the supercell's average, in MgS's symmetry, and the atoms lie up to 0.27 Å from its sites. A learned potential took the relaxation's first steps, and DFT finished it.", "The formation energy is relative to hcp Mg, hcp Tb (taken without spin, though weak 5d moments would lower that metal by about 20 meV per atom in r²SCAN with 4f frozen) and orthorhombic S₈."]}, "run_times": {"this_property": ["Our DFT code, r²SCAN single point, 2 runs (2 atoms): 4 s (6×6×6 k-mesh, spin-polarised) and 5 s (1,024 k-points) on 4 vCPUs (Intel Xeon).", "Our DFT code, r²SCAN relaxation (2 atoms, 6×6×6 k-mesh, 4 steps): 3 s on 4 vCPUs (Intel Xeon).", "Our DFT code, r²SCAN single point with band energies, 3 runs (2 atoms, 6×6×6 k-mesh): from 3 s (bands at 18 k-points) to 4 s (bands at 68 k-points) on 4 vCPUs (Intel Xeon), summing to 10 s.", "The learned potential PET-OMat, first guess at the structure, which DFT may not use (2 atoms): 7 s on 4 vCPUs (AMD EPYC).", "Our DFT code, r²SCAN single point, 7 runs (2 atoms): from 5 s (6×6×6 k-mesh, spin-polarised) to 14 s (2,880 k-points) on 4 vCPUs (AMD EPYC), summing to 54 s.", "Our DFT code, r²SCAN single point (60 atoms, 96 k-points): 2.7 min on 16 vCPUs (AMD EPYC).", "Our DFT code, r²SCAN relaxation, 5 runs (2 atoms): from 6 s (9×9×9 k-mesh, 2 steps) to 9 s (17×17×17 k-mesh, 4 steps) on 4 vCPUs (AMD EPYC), summing to 40 s.", "Our DFT code, r²SCAN relaxation (60 atoms, 48 k-points, 5 steps): 2.3 min on 16 vCPUs (AMD EPYC).", "Our DFT code, r²SCAN single point with band energies (2 atoms, 1,024 k-points, bands at 177 k-points): 4 s on 4 vCPUs (AMD EPYC).", "The learned potential PET-OMat, relaxations of the shaken end members, with the choice of their supercell (60 atoms): 22 s on 4 vCPUs (AMD EPYC).", "icet and the learned potential PET-OMat, search for a special quasirandom structure, and its relaxation to start DFT from (60 atoms): 27 s on 4 vCPUs (AMD EPYC).", "Together these used 92 vCPU-minutes.", "Its runs, timed or not, include those on its pure end members."]}}